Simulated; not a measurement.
{"formula": "Zr2NiSb2", "space_group": "P6_3/mmc", "property": "optical response and colour of a metal", "method": {"name": "r²SCAN", "program": "dft", "known_error": "In our tests on 21 metals, its reflectance near 633 nm missed the measured one by 4 percentage points in the median, but by 19 to 28 in copper, TiN and AuAl₂, and in an earlier test by 38 in VN."}, "notes": ["The spectrum is that of independent particles, without local fields or spin–orbit coupling. The free electrons' damping isn't calculated, but taken as 0.1 eV. The transitions between bands are smeared by 0.1 eV, and their lifetimes, which would smooth peaks and dips, are left out.", "A reflectance is a flat surface's at normal incidence, and the colour is that of its mirror reflection in daylight. They and ε are means over polarisations. The film is free-standing and has that mean ε, and the sunlight is AM1.5G. The sphere is far smaller than the wavelength, and a value for a range is a mean over photon energy.", "The lowest plasmon is taken as the first energy at which ε₁ rises through zero with an ε₂ under 2, or under 5 if that zero is sharp. The strongest peak of energy loss can lie far higher. Over 8 eV ε₁ often grazes zero, so the plasmon can be many eV wide, and another zero could have counted. Its energy hasn't been tested against measurement."], "structure": {"cell": {"a": 4.233, "c": 13.369}, "sites": [["Zr", "4f", "1/3", "2/3", 0.617], ["Ni", "2b", 0, 0, 0.25], ["Sb", "2a", 0, 0, 0], ["Sb", "2c", "1/3", "2/3", 0.25]], "relaxed_in": "r²SCAN", "starting_structure": "a calculated one from the Alexandria database"}, "values": {"unscreened_plasma_energy_of_free_electrons_eV": 2.13, "least_unscreened_plasma_energy_over_polarisations_eV": 1.87, "polarisation_of_plasmon_and_onset": "along c", "lowest_plasmon_eV": 17.17, "interband_onset_eV": null, "reflectance_percent": {"450 nm": 46, "550 nm": 49, "633 nm": 47, "650 nm": 47}, "permittivity_at_633_nm": {"ε1": 5.4, "ε2": 17}, "interband_ε2": {"0.5 eV": 64, "0.75 eV": 41, "1 eV": 32, "1.25 eV": 25, "1.5 eV": 21, "2 eV": 17, "3 eV": 12, "5 eV": 11}, "colour_CIELAB": {"L*": 75, "a*": -3, "b*": 3, "C*": 4}, "sunlight_absorbed_by_an_opaque_piece_percent": 48, "daylight_through_a_10_nm_film_percent": 25, "width_of_hyperbolic_range_eV": 0.0, "absorption_of_a_small_sphere_in_water_um2_per_um3": {"400 to 700 nm": 15, "700 to 1350 nm": 5.8}, "mean_interband_ε2_from_800_to_2500_nm": 34}, "ground_state": {"method": "r²SCAN", "program": "dft", "energy_above_hull_meV_per_atom": 78, "magnetic_order": "none"}, "notes_on_the_results": {"notes": ["The free electrons' plasma energy is 2.13 eV (1.9 across c and 2.6 along c). The plasmon is given for light polarised along c, where the crystal conducts best. That polarisation's ε₁ first rises through zero at 1.68 eV, but with an ε₂ of 15 that is too damped to count as a plasmon. The lowest zero that is sharp, or has little loss, is the plasmon at 17.17 eV.", "For light polarised along c, the ε₂ of the transitions between bands is already over 1 at 0.3 eV, the lowest energy that is looked at, so no onset is given. A clear window, in which it stays under 1 just above the plasmon, is looked for only where the plasmon lies under 5 eV.", "At 633 nm, depending on the polarisation, it reflects 46% across c and 49% along c, a contrast of 3 points.", "The absorption of a small sphere of it in water has no strong, clear peak between 0.5 and 5 eV, but rises to 45 μm² per μm³ by 5 eV. The sphere's plasmon needs ε₁ near −3.5 and a small ε₂.", "From 0.3 eV, the lowest energy that is looked at, to 1.67 eV, ε₁ is negative for one polarisation and positive for another, and that is the widest of several such stretches. But to count as hyperbolic it has to be larger in size than ε₂ in both, and no such range is 0.05 eV wide. Within that stretch it comes nearest at 1.44 eV, where ε is 6.6 + 22i across c and −5.2 + 22i along c."]}, "run_times": {"this_property": ["r²SCAN single point with independent-particle optics (10 atoms, 400 k-points, 163 bands, k·p interpolation between the k-points): 1.9 min on 4 vCPUs (AMD EPYC)."]}}